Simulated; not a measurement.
{"formula": "Y6As2P3S", "space_group": "C2/m", "property": "plasma frequency and Fermi velocity", "method": {"name": "r²SCAN", "program": "The DFT code and BoltzTraP2 26.3.1", "known_error": "In our tests on 28 metals, its plasma frequencies missed the measured ones by 13% in the median and were mostly too high, most of all in the magnets Fe and FeSn, at 1.7 and 2.6 times the measured."}, "notes": ["BoltzTraP2 interpolated the bands from 205 irreducible k-points. The sums over the Fermi surface are at 300 K, without spin–orbit coupling. The plasma frequency is Drude's, unscreened. All electrons are taken to have one mean free path λ, which isn't calculated. Correlations that make electrons heavier are left out."], "values": {"plasma_frequency_eV": 3.33, "rms_fermi_velocity_1e5_m_per_s": 7.83, "resistivity_times_mean_free_path_1e-16_ohm_m2": 35.9, "lowest_plasma_frequency_eV": 2.9, "highest_plasma_frequency_eV": 3.62, "resistivity_times_mean_free_path_along_best_axis_1e-16_ohm_m2": 31.4, "resistivity_times_mean_free_path_along_worst_axis_1e-16_ohm_m2": 45.3}, "structure": {"cell": {"a": 17.592, "b": 4.034, "c": 8.071, "beta": 103.32}, "sites": [["Y", "4i", 0.1654, 0, 0.0866], ["Y", "4i", 0.1682, 0, 0.5797], ["Y", "4i", 0.4984, 0, 0.7552], ["As", "4i", 0.3345, 0, 0.1691], ["P", "2a", 0, 0, 0], ["P", "4i", 0.3344, 0, 0.6656], ["S", "2c", 0, 0, 0.5]], "relaxed_in": "r²SCAN", "starting_structure": "a calculated one from the Alexandria database"}, "ground_state": {"method": "r²SCAN", "program": "dft", "energy_above_hull_meV_per_atom": 5, "magnetic_order": "none"}, "notes_on_the_results": {"notes": ["The plasma frequency is 3.62 eV along b, 3.43 normal to the ab plane and 2.90 along a, with a root mean square of 3.33. On their own k-mesh, these sums have 0.16 states per eV and atom at the Fermi level.", "The resistivity times λ is 31.4 × 10⁻¹⁶ Ω m² along b, 33.6 at 2° from the normal to the ab plane and 45.3 at 2° from a, with a harmonic mean of 35.9."]}, "run_times": {"this_property": ["r²SCAN single point with band energies, 3 runs (12 atoms, 160 k-points): from 11 s (bands at 86 k-points) to 20 s (bands at 320 k-points) on 16 vCPUs (AMD EPYC), summing to 44 s.", "BoltzTraP2, band interpolation and Boltzmann transport, 2 runs (12 atoms, 3 bands): 4 s (86 irreducible k-points) and 4 s (205 irreducible k-points) on 4 vCPUs (AMD EPYC).", "Together these used 12 vCPU-minutes."]}}